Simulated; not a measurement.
{"formula": "CoIn2", "space_group": "P-1", "property": "a calculation that gave no result", "of": {"calculation": "a slab", "settings": {"faces": 3, "most_electrons": 2100, "hybrid_electrons": 1200, "states": true, "thickness": 12, "hybrid": false}, "face": "(0 1 0)", "cut": "2 of 2"}, "method": {"name": "a slab, for the crystal as relaxed in r²SCAN", "program": "dft"}, "notes": ["The remaining notes are on the crystal's structure and ground state.", "r²SCAN puts the magnetic metals Cr, Fe and Co too low in energy beside many of their compounds, so one that has been made can seem unstable, most of all where that element is among its competing phases.", "r²SCAN can give a metal moments that are too large, or that the real one lacks, and can choose the wrong order."], "caution": "The crystal's structure or ground state is in some doubt; see the notes after the results.", "structure": {"cell": {"a": 5.32, "b": 9.301, "c": 9.382, "alpha": 104.52, "beta": 90.07, "gamma": 97.79}, "sites": [["Co", "2i", 0.0161, 0.494, 0.2493], ["Co", "2i", 0.1107, 0.0051, 0.3909], ["Co", "2i", 0.3891, 0.9943, 0.109], ["Co", "2i", 0.48, 0.504, 0.2507], ["In", "2i", 0.1303, 0.0767, 0.8908], ["In", "2i", 0.1866, 0.2565, 0.6076], ["In", "2i", 0.1952, 0.2417, 0.2706], ["In", "2i", 0.2306, 0.4195, 0.976], ["In", "2i", 0.2687, 0.5802, 0.5237], ["In", "2i", 0.302, 0.7569, 0.2297], ["In", "2i", 0.3165, 0.7435, 0.8919], ["In", "2i", 0.3699, 0.9257, 0.6104]], "relaxed_in": "r²SCAN", "starting_structure": "a measured one from the Crystallography Open Database"}, "ground_state": {"method": "r²SCAN", "program": "dft", "energy_above_hull_meV_per_atom": 54, "magnetic_order": "ferrimagnetic", "kind_of_order_is_decided_in_this_method": false}, "notes_on_the_results": {"notes": ["The slab of (0 1 0) gave no values. A run needed more time or memory than it was given.", "The remaining notes are on the crystal's structure and ground state.", "The crystal's relaxation began in space group Fddd with 12 atoms in the primitive cell, and didn't keep that symmetry.", "The magnetic order is undecided, since the lowest states are too close to rank with confidence."]}, "run_times": {"this_calculation": ["The learned potential PET-OMat, first guess at the structure, which DFT may not use (24 atoms): 7 s on 4 vCPUs (AMD EPYC).", "The learned potential PET-OMat, screening and relaxations of candidate slabs, 3 runs (at most 96 atoms): from 1.8 min (1 face) to 6.2 min (15 faces) on 16 vCPUs (AMD EPYC), summing to 11 min.", "r²SCAN relaxation in a fixed cell, 4 runs (spin-polarised, cell with vacuum): from 99 min (48 atoms, 28 k-points, 6 steps) to 11 h (72 atoms, 16 k-points, 11 steps) on 16 vCPUs (AMD EPYC), summing to 22 h.", "r²SCAN relaxation in a fixed cell (48 atoms, 28 k-points, spin-polarised, cell with vacuum, 7 steps): 4.6 h on 32 vCPUs (Intel Xeon).", "r²SCAN single point, 7 runs (spin-polarised): from 13 min (24 atoms, 480 k-points) to 43 min (48 atoms, 66 k-points, cell with vacuum) on 32 vCPUs (AMD EPYC), summing to 3.0 h.", "r²SCAN relaxation in a fixed cell, with its SCF unconverged (48 atoms, 28 k-points, spin-polarised, cell with vacuum): 25 min on 16 vCPUs (AMD EPYC).", "r²SCAN single point, with its SCF unconverged, 2 runs (48 atoms, 66 k-points, spin-polarised, cell with vacuum): 68 min to 2.0 h each on 32 vCPUs (AMD EPYC).", "r²SCAN single point, out of memory (48 atoms, 66 k-points, spin-polarised, cell with vacuum): 4 s on 32 vCPUs (AMD EPYC).", "Together these used 697 vCPU-hours."]}}